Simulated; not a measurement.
{"formula": "Ni4Pt", "space_group": "Imma", "property": "magnetocrystalline anisotropy and orbital moments", "method": {"name": "r²SCAN with spin–orbit coupling, in the projected form, by second variation, summed by tetrahedra, without the spins' canting", "program": "dft", "known_error": "On 20 ferromagnetic metals in our tests, given their measured structures and orders, it had the measured easy direction for 16 and the anisotropy constant within a factor of two for 10, but another order can reverse its sign. r²SCAN has no unique form for spins that can tilt. On 60 random magnets with small cells, in the DFT code but with smearing, older PAW data and coarser k-meshes, the spin–orbit part in its multicollinear form, which we trust less, differed from the projected form's by a median of 21%, and had the other sign for 6."}, "notes": ["The anisotropy field is 2K/M, the magnetic hardness is √(K/μ₀M²), and the bound on the energy product is for a coercivity as large as that field.", "With so heavy an element, second variation can be a third off a self-consistent result.", "The anisotropy is for 0 K, and includes the dipolar energy. We haven't tested the orbital moments against measurements.", "An element's sites are numbered as they come in the structure.", "The remaining notes are on the crystal's structure and ground state.", "Another structure of this formula, one from Alexandria in space group I4/m, lies 68 meV per atom below the crystal.", "r²SCAN can give a metal moments that are too large, or that the real one lacks, and can choose the wrong order."], "structure": {"cell": {"a": 3.865, "b": 5.01, "c": 12.053}, "sites": [["Ni", "4a", 0, 0, 0], ["Ni", "4e", 0, 0.25, 0.3895], ["Ni", "8h", 0, 0.0092, 0.1974], ["Pt", "4e", 0, 0.25, 0.6031]], "relaxed_in": "r²SCAN", "starting_structure": "a calculated one from the Alexandria database"}, "values": {"anisotropy_constant_MJ_per_m3": 0.84, "anisotropy_energy_meV_per_magnetic_atom": 0.076, "easy_axis": "b", "hard_axis": "c", "direction_is_clear_of_the_k_point_error": true, "anisotropy_field_T": 3.0, "magnetic_hardness_parameter": 1.47, "bound_on_the_energy_product_kJ_per_m3": 97, "spin_magnetisation_T": 0.7, "orbital_moments_μB": {"spins along b": {"Ni1": 0.03, "Ni2": 0.092, "Ni3": 0.037, "Pt": 0.12}, "spins along a": {"Ni1": 0.038, "Ni2": 0.028, "Ni3": 0.045, "Pt": 0.116}}}, "ground_state": {"method": "r²SCAN", "program": "dft", "energy_above_hull_meV_per_atom": 73, "magnetic_order": "ferromagnetic"}, "notes_on_the_results": {"notes": ["Spin–orbit coupling is added to the collinear state by second variation. In r²SCAN the spin moments within atomic spheres are Ni1 0.87, Ni2 0.94, Ni3 0.82, Pt 0.34 μB. The magnetic atoms are taken to be those of Ni1, Ni2 and Ni3.", "The easiest direction is b. Spins along a cost 0.076 meV per magnetic atom more, and along c, the hardest, 0.334. The barrier between the first two is K = 0.84 MJ/m³, to within about 0.14 from the k-points and how they are summed.", "In meV per magnetic atom, the energy along a less that along b is made of +0.067 from spin–orbit coupling in second variation with smearing, +0.010 from removing the smearing and −0.001 from the dipolar fields between the atoms (without a sample's shape). Half the change in each element's spin–orbit energy is Ni +0.192, Pt −0.115. That splits what two elements cause together equally between them, and would add up to the first part if second order were exact.", "Orbital moments are means over a site's atoms, projected on orthogonalised (Löwdin) atomic orbitals, in second variation, and positive where parallel to the atom's spin.", "The dipolar part is summed over the spin density of the run without spin–orbit coupling. It leaves out each atom's field on itself, taking an atom to be all the points that lie nearest to it.", "In its projected form, r²SCAN sees the spin density only along the direction that is being tested, so a tilt of the spins away from that direction has no exchange field. Symmetry lets the spins cant when they lie along some of these directions. The projected form leaves out the energy of that canting, which can exceed the whole anisotropy, and reverse its sign.", "The finest k-mesh has 10,368 points. The directions' energies are summed on it by tetrahedra, which have no smearing but converge more slowly with the k-mesh. The density, the spin and orbital moments and the elements' shares have a Gaussian smearing of 0.1 eV. The PAW data and the cutoff, of 627 eV, are the defaults of the DFT code."]}, "run_times": {"this_property": ["r²SCAN single point (10 atoms, 384 k-points, spin-polarised): 56 s on 8 vCPUs (Intel Xeon).", "NumPy and SciPy, dipolar sum over the spin density: 6 s on 8 vCPUs (Intel Xeon).", "r²SCAN single point with force-theorem magnetic anisotropy, continued from the converged state, 3 runs (10 atoms, 384 k-points, spin-polarised): from 2.1 min to 18 min (10,368-point k-mesh for the non-self-consistent bands) on 8 vCPUs (Intel Xeon), summing to 28 min.", "Together these used 3.8 vCPU-hours."]}}